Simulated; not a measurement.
{"formula": "Hf6TiIn", "space_group": "P4/mmm", "property": "optical response and colour of a metal", "method": {"name": "r²SCAN", "program": "dft", "known_error": "In our tests on 21 metals, its reflectance near 633 nm missed the measured one by 4 percentage points in the median, but by 19 to 28 in copper, TiN and AuAl₂, and in an earlier test by 38 in VN."}, "notes": ["The spectrum is that of independent particles, without local fields or spin–orbit coupling. The free electrons' damping isn't calculated, but taken as 0.1 eV. The transitions between bands are smeared by 0.1 eV, and their lifetimes, which would smooth peaks and dips, are left out.", "A reflectance is a flat surface's at normal incidence, and the colour is that of its mirror reflection in daylight. They and ε are means over polarisations. The film is free-standing and has that mean ε, and the sunlight is AM1.5G. The sphere is far smaller than the wavelength, and a value for a range is a mean over photon energy.", "The lowest plasmon is taken as the first energy at which ε₁ rises through zero with an ε₂ under 2, or under 5 if that zero is sharp. The strongest peak of energy loss can lie far higher. Over 8 eV ε₁ often grazes zero, so the plasmon can be many eV wide, and another zero could have counted. Its energy hasn't been tested against measurement."], "values": {"unscreened_plasma_energy_of_free_electrons_eV": 2.7, "least_unscreened_plasma_energy_over_polarisations_eV": 2.41, "polarisation_of_plasmon_and_onset": "across c", "lowest_plasmon_eV": 17.2, "interband_onset_eV": null, "reflectance_percent": {"450 nm": 52, "550 nm": 58, "633 nm": 59, "650 nm": 61}, "permittivity_at_633_nm": {"ε1": -4.7, "ε2": 22}, "interband_ε2": {"0.5 eV": 90, "0.75 eV": 51, "1 eV": 48, "1.25 eV": 40, "1.5 eV": 32, "2 eV": 21, "3 eV": 12, "5 eV": 8.9}, "plasmonic_quality_−ε1/ε2_at_633_nm": 0.22, "colour_CIELAB": {"L*": 81, "a*": -2, "b*": 5, "C*": 6}, "sunlight_absorbed_by_an_opaque_piece_percent": 39, "daylight_through_a_10_nm_film_percent": 22, "width_of_hyperbolic_range_eV": 0.0, "absorption_of_a_small_sphere_in_water_um2_per_um3": {"400 to 700 nm": 17, "700 to 1350 nm": 4.1}, "mean_interband_ε2_from_800_to_2500_nm": 48}, "structure": {"cell": {"a": 4.384, "c": 8.912}, "sites": [["Hf", "1a", 0, 0, 0], ["Hf", "1b", 0, 0, 0.5], ["Hf", "4i", 0, 0.5, 0.2434], ["Ti", "1c", 0.5, 0.5, 0], ["In", "1d", 0.5, 0.5, 0.5]], "relaxed_in": "r²SCAN", "starting_structure": "a calculated one from the Alexandria database"}, "ground_state": {"method": "r²SCAN", "program": "dft", "energy_above_hull_meV_per_atom": 46, "magnetic_order": "none"}, "notes_on_the_results": {"notes": ["The free electrons' plasma energy is 2.70 eV (2.8 across c and 2.4 along c). The plasmon is given for light polarised across c, where the crystal conducts best. That polarisation's ε₁ first rises through zero at 3.23 eV, but with an ε₂ of 10 that is too damped to count as a plasmon. The lowest zero that is sharp, or has little loss, is the plasmon at 17.20 eV.", "Up to 8 eV, the mean ε₂ of the transitions between bands has a local peak of 6.7 at 7.1 eV. For light polarised across c, the ε₂ of the transitions between bands is already over 1 at 0.3 eV, the lowest energy that is looked at, so no onset is given. A clear window, in which it stays under 1 just above the plasmon, is looked for only where the plasmon lies under 5 eV.", "At 633 nm, depending on the polarisation, it reflects 61% across c and 57% along c, a contrast of 4 points.", "The absorption of a small sphere of it in water has no strong, clear peak between 0.5 and 5 eV, but rises to 61 μm² per μm³ by 5 eV. The sphere's plasmon needs ε₁ near −3.5 and a small ε₂.", "From 0.43 eV to 1.16 eV, ε₁ is negative for one polarisation and positive for another, and that is the widest of several such stretches. But to count as hyperbolic it has to be larger in size than ε₂ in both, and no such range is 0.05 eV wide. Within that stretch it comes nearest at 0.68 eV, where ε is −17 + 56i across c and 13 + 60i along c."]}, "run_times": {"this_property": ["r²SCAN single point with independent-particle optics (8 atoms, 384 k-points, 192-point k-mesh for the optics, 177 bands, k·p interpolation between the k-points): 74 s on 4 vCPUs (AMD EPYC)."]}}